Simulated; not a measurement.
{"formula": "Zn2AlO2N", "space_group": "Cmc2_1", "property": "point defect", "of": {"defect": "In on Zn's site"}, "method": {"name": "r²SCAN supercell at one k-point, searched from several starting structures in PBEsol, relaxed in VASP, given its energies by single points in our DFT code, corrected for its size, and set against HSE06's band edges", "program": "VASP 6.6.1 for the supercells' structures, with our DFT code for their energies, our DFT code for the band edges and the permittivity, and pydefect 0.10.1 for the correction", "known_error": "Twenty donors' levels were 0.15 eV from measured ones on average, but the seven deeper than 0.1 eV were 0.4 off and the worst 1.4; formation energies were 0.5 eV off for Schottky and Frenkel pairs, nearly all in halides, and a like calculation of neutral oxygen vacancies was 0.8 eV off. All those tests but the oxygen vacancies' had VASP's energies for the supercells, and not our DFT code's. The cells weren't relaxed again in our DFT code, which would usually change the energies only slightly."}, "notes": ["Charges from +1 to −1 were calculated, in a supercell of 72 atoms whose images lie 9.5 Å apart. There, at one mean-value k-point, away from Γ, VASP relaxed eleven defect structures with PBEsol, and then, with r²SCAN, the best at each charge that the defect held. A relaxation stops, often at its first step in the second functional, once it is predicted to gain under 4 meV more in the first or 8 meV in the second, and that gain is counted. One that runs out of steps may have up to 50 meV left. The size correction (after Kumagai and Oba) uses a static permittivity of 8.0 to 10.1 by axis.", "The remaining notes are on the crystal's structure and ground state.", "The gap of an oxide of Zn, Cd, In or tetravalent Sn in r²SCAN is often half the real one."], "caution": "Some of these results are doubtful; see the notes after them.", "structure": {"cell": {"a": 9.463, "b": 5.531, "c": 5.169}, "sites": [["Zn", "8b", 0.1594, 0.1751, 0], ["Al", "4a", 0, 0.3406, 0.4963], ["O", "8b", 0.1551, 0.1761, 0.6045], ["N", "4a", 0, 0.3548, 0.1405]], "relaxed_in": "r²SCAN", "starting_structure": "a calculated one from the Alexandria database"}, "values": {"host_band_gap_eV": 3.31, "stable_charges": [1, 0], "further_charges_may_be_stable": true, "transition_levels": [{"charges": "+1/0", "above_valence_band_eV": null, "below_conduction_band_eV": null}], "formation_energy_with_fermi_level_at_valence_band_top_eV": {"+1": -1.49, "0": null, "-1": 5.72}, "formation_energy_with_fermi_level_in_mid_gap_eV": 0.16, "growth_for_these_energies": {"chemical_potentials_from_elements_at_0_K_eV": {"In": -0.13, "Zn": 0.0}, "in_equilibrium_with": ["the phases into which the crystal would decompose, in its place", "elemental Zn", "solid Zn₃N₂ from the Materials Project", "solid InN from the Materials Project"]}, "unpaired_electrons": {"+1": 0, "0": 1}}, "ground_state": {"method": "r²SCAN", "program": "our DFT code", "energy_above_hull_meV_per_atom": 10, "magnetic_order": "none"}, "notes_on_the_results": {"notes": ["Aligned by the mean electrostatic potential, HSE06's valence-band top lies 0.75 eV below r²SCAN's, and its conduction-band bottom 0.25 eV above r²SCAN's, whose gap is 2.31 eV with the supercell's settings. Unless it is said below, a deep level stays put while those edges move, so its depth changes by that edge's shift.", "The formation energies and levels are from single points in our DFT code with r²SCAN, at the same k-point, on the structures that VASP relaxed: the perfect cell's and the defect's at charges of +1, 0 and −1, and also as the trapped electron distorts it. The elements' energies are our DFT code's too, as the chemical potentials are. The structures, the spins and the orbitals that decide which states count are VASP's. So are r²SCAN's own gap and band edges above.", "It isn't known whether the defect can turn negative.", "At a charge of +1, it has 3 O at 2.07 to 2.11 Å and 1 N at 2.07 Å, where Zn had 1 N at 1.95 Å and 3 O at 2.01 to 2.04 Å. At a charge of 0 the defect has the localised electron. 30% of its orbital is on one In, with 30% in all on three O and 8% on one N nearby. The In's 3 bonds to O, of 2.07 to 2.11 Å, lengthen by between 0.13 and 0.16 Å, and its bond to N, of 2.07 Å, lengthens by 0.10 Å.", "At a charge of −1 it or the atoms near it can rearrange, but the best such structure that was found misses being stable by 0.65 eV where it comes nearest: it has 1 N at 2.18 Å and 3 O at 2.24 to 2.51 Å, where Zn had 1 N at 1.95 Å and 3 O at 2.01 to 2.04 Å.", "By these energies the crystal can't form from N₂ and O₂ at 1000 K and 1 bar (−1.03 eV for N and −1.10 eV for O), so, of the growths that its competing phases allow, the one that needs the least of those gases is taken, whether or not it is the best. These energies put the crystal 10 meV per atom above its competing phases of other formulas, which is within the functional's error, so it is taken as level with them, which narrows the chemical potentials' range or fixes them.", "At a charge of −1 the extra electrons spread widely from each of the search's usual starting structures that settled in PBEsol, whose conduction band lies too low. So four distorted starting structures were relaxed again at a k-point where that band lies 1.16 eV higher. The lowest structure that kept those electrons localised was relaxed in r²SCAN at the usual k-point, and kept them there too.", "These further numbers aren't settled. The distortion that traps the electron costs 1.07 eV, so that its light would peak at 2.18 eV.", "At a charge of 0 the electron is loosely trapped. In our tests such ones came out up to 1.1 eV deeper than in HSE06, so that charge's energy and levels aren't settled.", "These numbers aren't settled, and are only for information. With the Fermi level at the valence-band top, the formation energy came out at 1.76 eV at a charge of 0. A localised carrier's energy is from an orbital of the distorted cell without it, and moves with its band edge from r²SCAN to HSE06. Counted from the valence-band top, the runs put the level (+1/0) at 3.25 eV.", "With the Fermi level less than 1.49 eV above the valence-band top its energy is below zero, so it would form until it had pushed the Fermi level back.", "Only the nearest neighbours are listed, so longer bonds may be left out. HSE06 often makes so wide a gap too narrow, by a few tenths of an eV or, in the widest, by over 2 eV, so levels may lie further from one edge or both than is given, and one just inside the true gap may be missed. The edges' error also passes into the formation energies of charged states, and of those with a shallow or localised carrier."]}, "run_times": {"this_property": ["Our DFT code, r²SCAN single point, 6 runs: from 8 s (12 atoms, 72 k-points) to 43 s (72 atoms, 1 k-point, spin-polarised) on 4 vCPUs, summing to 2.3 min.", "Our DFT code, HSE06 single point with band energies (12 atoms, 105 k-points, bands at 4 k-points): 80 s on 16 vCPUs (AMD EPYC).", "Our DFT code, r²SCAN single point with band energies, 2 runs (12 atoms, 126 k-points): 12 s (bands at 16 k-points) and 25 s (bands at 4 k-points) on 4 vCPUs (Intel Xeon).", "Our DFT code, r²SCAN DFPT Γ-point phonons, permittivity and Born charges with their ground state (12 atoms, 120 k-points, further k-points of its own for the field's response): 38 s on 16 vCPUs (AMD EPYC).", "pydefect, finite-size charge corrections, 17 runs: 2 to 3 s each on 4 vCPUs, summing to 40 s.", "Its runs, timed or not, include those on the perfect crystal, and any on an element, but not those behind its hull of competing phases."]}}